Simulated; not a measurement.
{"series": "Responses to fields and strains: AlN with n Lu on cation sites, in a cell of 48 formula units, as a film at -2% strain", "what_changes": "the number n", "about": "These values are gathered from the members' own records, and the series may have further members that aren't given here. A pair of members is compared in the methods that have both. The methods disagree on it if two put it in opposite orders, each by more than any stated margin, and it's otherwise too close to tell if one is within that margin. Signs are counted likewise. A percentage is null where the mean size is within the margin. Agreement between methods doesn't show that they're right.", "quantities": [{"quantity": "the wurtzite phase's static permittivity along c", "methods_and_checks": ["DFT, for one domain at 0 K, from structures that the learned potential PET-MAD proposed. Each functional has its own relaxations. Against measurements, the static permittivity of stress-free cells in r²SCAN+rVV10 had errors of −35 to +15% (9 values) in AlN and its alloys."], "members": [{"member": "n = 0 (Al48N48)", "r²SCAN+rVV10": 8.81, "r²SCAN": 8.84, "PBEsol": 9.41, "LDA": 9.16}, {"member": "n = 4 (Al44Lu4N48)", "r²SCAN+rVV10": 9.43, "r²SCAN": 9.47, "PBEsol": 10.04, "LDA": 9.79}, {"member": "n = 8 (Al40Lu8N48)", "r²SCAN+rVV10": 10.05, "r²SCAN": 10.09, "PBEsol": 10.67, "LDA": 10.41}, {"member": "n = 16 (Al32Lu16N48)", "r²SCAN+rVV10": 11.12, "r²SCAN": 11.16, "PBEsol": 11.78, "LDA": 11.54}], "agreement": {"margin": 0.05, "all methods": {"on_each_member's_sign": {"agree": 4, "disagree": 0}, "on_each_pair's_order": {"agree": 6, "disagree": 0}}, "r²SCAN against r²SCAN+rVV10": {"on_each_member's_sign": {"agree": 4, "disagree": 0}, "on_each_pair's_order": {"agree": 6, "disagree": 0}, "mean_difference": 0.0375, "mean_absolute_difference_as_percent_of_the_mean_size": 0.4, "mean_absolute_difference_in_changes_between_members_as_percent_of_their_mean_size": 0.4}, "PBEsol against r²SCAN+rVV10": {"on_each_member's_sign": {"agree": 4, "disagree": 0}, "on_each_pair's_order": {"agree": 6, "disagree": 0}, "mean_difference": 0.622, "mean_absolute_difference_as_percent_of_the_mean_size": 6.3, "mean_absolute_difference_in_changes_between_members_as_percent_of_their_mean_size": 2.5}, "LDA against r²SCAN+rVV10": {"on_each_member's_sign": {"agree": 4, "disagree": 0}, "on_each_pair's_order": {"agree": 6, "disagree": 0}, "mean_difference": 0.372, "mean_absolute_difference_as_percent_of_the_mean_size": 3.8, "mean_absolute_difference_in_changes_between_members_as_percent_of_their_mean_size": 2.8}}}, {"quantity": "the wurtzite phase's e33, in C/m²", "methods_and_checks": ["DFT, for one domain at 0 K, from structures that the learned potential PET-MAD proposed. Each functional has its own relaxations. Against measurements, the constants e of stress-free cells in r²SCAN+rVV10 had errors of −13 to +24% (14 values) in AlN and its alloys."], "members": [{"member": "n = 0 (Al48N48)", "r²SCAN+rVV10": 1.18, "r²SCAN": 1.13, "PBEsol": 1.24, "LDA": 1.3}, {"member": "n = 4 (Al44Lu4N48)", "r²SCAN+rVV10": 1.28, "r²SCAN": 1.24, "PBEsol": 1.33, "LDA": 1.39}, {"member": "n = 8 (Al40Lu8N48)", "r²SCAN+rVV10": 1.36, "r²SCAN": 1.31, "PBEsol": 1.41, "LDA": 1.47}, {"member": "n = 16 (Al32Lu16N48)", "r²SCAN+rVV10": 1.59, "r²SCAN": 1.52, "PBEsol": 1.64, "LDA": 1.71}], "agreement": {"margin": 0.015, "all methods": {"on_each_member's_sign": {"agree": 4, "disagree": 0}, "on_each_pair's_order": {"agree": 6, "disagree": 0}}, "r²SCAN against r²SCAN+rVV10": {"on_each_member's_sign": {"agree": 4, "disagree": 0}, "on_each_pair's_order": {"agree": 6, "disagree": 0}, "mean_difference": -0.0525, "mean_absolute_difference_as_percent_of_the_mean_size": 3.9, "mean_absolute_difference_in_changes_between_members_as_percent_of_their_mean_size": 6.9}, "PBEsol against r²SCAN+rVV10": {"on_each_member's_sign": {"agree": 4, "disagree": 0}, "on_each_pair's_order": {"agree": 6, "disagree": 0}, "mean_difference": 0.0525, "mean_absolute_difference_as_percent_of_the_mean_size": 3.9, "mean_absolute_difference_in_changes_between_members_as_percent_of_their_mean_size": 2.3}, "LDA against r²SCAN+rVV10": {"on_each_member's_sign": {"agree": 4, "disagree": 0}, "on_each_pair's_order": {"agree": 6, "disagree": 0}, "mean_difference": 0.115, "mean_absolute_difference_as_percent_of_the_mean_size": 8.5, "mean_absolute_difference_in_changes_between_members_as_percent_of_their_mean_size": 3.1}}}, {"quantity": "the wurtzite phase's d33 with its plane clamped, in pm/V", "methods_and_checks": ["DFT, for one domain at 0 K, from structures that the learned potential PET-MAD proposed. Each functional has its own relaxations. Against measurements, the constants d of stress-free cells in r²SCAN+rVV10 had errors of −22 to +28% (9 values) in AlN and its alloys."], "members": [{"member": "n = 0 (Al48N48)", "r²SCAN+rVV10": 2.65, "r²SCAN": 2.56, "PBEsol": 3.0, "LDA": 3.0}, {"member": "n = 4 (Al44Lu4N48)", "r²SCAN+rVV10": 3.36, "r²SCAN": 3.25, "PBEsol": 3.75, "LDA": 3.74}, {"member": "n = 8 (Al40Lu8N48)", "r²SCAN+rVV10": 4.02, "r²SCAN": 3.89, "PBEsol": 4.48, "LDA": 4.48}, {"member": "n = 16 (Al32Lu16N48)", "r²SCAN+rVV10": 5.88, "r²SCAN": 5.65, "PBEsol": 6.56, "LDA": 6.56}], "agreement": {"margin": 0.05, "all methods": {"on_each_member's_sign": {"agree": 4, "disagree": 0}, "on_each_pair's_order": {"agree": 6, "disagree": 0}}, "r²SCAN against r²SCAN+rVV10": {"on_each_member's_sign": {"agree": 4, "disagree": 0}, "on_each_pair's_order": {"agree": 6, "disagree": 0}, "mean_difference": -0.14, "mean_absolute_difference_as_percent_of_the_mean_size": 3.5, "mean_absolute_difference_in_changes_between_members_as_percent_of_their_mean_size": 4.3}, "PBEsol against r²SCAN+rVV10": {"on_each_member's_sign": {"agree": 4, "disagree": 0}, "on_each_pair's_order": {"agree": 6, "disagree": 0}, "mean_difference": 0.47, "mean_absolute_difference_as_percent_of_the_mean_size": 11.8, "mean_absolute_difference_in_changes_between_members_as_percent_of_their_mean_size": 10.2}, "LDA against r²SCAN+rVV10": {"on_each_member's_sign": {"agree": 4, "disagree": 0}, "on_each_pair's_order": {"agree": 6, "disagree": 0}, "mean_difference": 0.468, "mean_absolute_difference_as_percent_of_the_mean_size": 11.8, "mean_absolute_difference_in_changes_between_members_as_percent_of_their_mean_size": 10.3}}}, {"quantity": "the wurtzite phase's thickness coupling kt², in %", "methods_and_checks": ["DFT, for one domain at 0 K, from structures that the learned potential PET-MAD proposed. Each functional has its own relaxations. Against measurements, the coupling of stress-free cells in r²SCAN+rVV10 had errors of −4 to +94% (7 values) in AlN and its alloys."], "members": [{"member": "n = 0 (Al48N48)", "r²SCAN+rVV10": 3.9, "r²SCAN": 3.6, "PBEsol": 4.3, "LDA": 4.6}, {"member": "n = 4 (Al44Lu4N48)", "r²SCAN+rVV10": 4.9, "r²SCAN": 4.6, "PBEsol": 5.3, "LDA": 5.7}, {"member": "n = 8 (Al40Lu8N48)", "r²SCAN+rVV10": 5.8, "r²SCAN": 5.4, "PBEsol": 6.2, "LDA": 6.7}, {"member": "n = 16 (Al32Lu16N48)", "r²SCAN+rVV10": 8.7, "r²SCAN": 8.0, "PBEsol": 9.3, "LDA": 9.9}], "agreement": {"margin": 0.15, "all methods": {"on_each_member's_sign": {"agree": 4, "disagree": 0}, "on_each_pair's_order": {"agree": 6, "disagree": 0}}, "r²SCAN against r²SCAN+rVV10": {"on_each_member's_sign": {"agree": 4, "disagree": 0}, "on_each_pair's_order": {"agree": 6, "disagree": 0}, "mean_difference": -0.425, "mean_absolute_difference_as_percent_of_the_mean_size": 7.3, "mean_absolute_difference_in_changes_between_members_as_percent_of_their_mean_size": 8.5}, "PBEsol against r²SCAN+rVV10": {"on_each_member's_sign": {"agree": 4, "disagree": 0}, "on_each_pair's_order": {"agree": 6, "disagree": 0}, "mean_difference": 0.45, "mean_absolute_difference_as_percent_of_the_mean_size": 7.7, "mean_absolute_difference_in_changes_between_members_as_percent_of_their_mean_size": 3.9}, "LDA against r²SCAN+rVV10": {"on_each_member's_sign": {"agree": 4, "disagree": 0}, "on_each_pair's_order": {"agree": 6, "disagree": 0}, "mean_difference": 0.9, "mean_absolute_difference_as_percent_of_the_mean_size": 15.5, "mean_absolute_difference_in_changes_between_members_as_percent_of_their_mean_size": 10.5}}}, {"quantity": "the wurtzite phase's C33, in GPa", "methods_and_checks": ["DFT, for one domain at 0 K, from structures that the learned potential PET-MAD proposed. Each functional has its own relaxations. Against measurements, the stiffness of stress-free cells in r²SCAN+rVV10 had errors of −16 to +14% (19 values) in AlN and its alloys."], "members": [{"member": "n = 0 (Al48N48)", "r²SCAN+rVV10": 444.0, "r²SCAN": 443.0, "PBEsol": 412.0, "LDA": 432.0}, {"member": "n = 4 (Al44Lu4N48)", "r²SCAN+rVV10": 382.0, "r²SCAN": 381.0, "PBEsol": 354.0, "LDA": 371.0}, {"member": "n = 8 (Al40Lu8N48)", "r²SCAN+rVV10": 338.0, "r²SCAN": 337.0, "PBEsol": 314.0, "LDA": 328.0}, {"member": "n = 16 (Al32Lu16N48)", "r²SCAN+rVV10": 270.0, "r²SCAN": 270.0, "PBEsol": 250.0, "LDA": 261.0}], "agreement": {"margin": 1.5, "all methods": {"on_each_member's_sign": {"agree": 4, "disagree": 0}, "on_each_pair's_order": {"agree": 6, "disagree": 0}}, "r²SCAN against r²SCAN+rVV10": {"on_each_member's_sign": {"agree": 4, "disagree": 0}, "on_each_pair's_order": {"agree": 6, "disagree": 0}, "mean_difference": -0.75, "mean_absolute_difference_as_percent_of_the_mean_size": 0.2, "mean_absolute_difference_in_changes_between_members_as_percent_of_their_mean_size": 0.5}, "PBEsol against r²SCAN+rVV10": {"on_each_member's_sign": {"agree": 4, "disagree": 0}, "on_each_pair's_order": {"agree": 6, "disagree": 0}, "mean_difference": -26.0, "mean_absolute_difference_as_percent_of_the_mean_size": 7.3, "mean_absolute_difference_in_changes_between_members_as_percent_of_their_mean_size": 7.1}, "LDA against r²SCAN+rVV10": {"on_each_member's_sign": {"agree": 4, "disagree": 0}, "on_each_pair's_order": {"agree": 6, "disagree": 0}, "mean_difference": -10.5, "mean_absolute_difference_as_percent_of_the_mean_size": 2.9, "mean_absolute_difference_in_changes_between_members_as_percent_of_their_mean_size": 1.8}}}]}